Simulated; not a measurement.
{"material": "amorphous SiO₂/largely crystalline HfO₂ with an oxide layer of 75% Ac and 25% Eu", "family": "dipole layers between amorphous silica and largely crystalline hafnia", "design": {"dopant": "Eu", "codopant": "Ac", "share": 75}, "added_cations_1e14_per_cm2": {"Ac": 5.44, "Eu": 1.81}, "method": "Learned potentials made this structure. NEP89 quenched the two films, and PET-MAD relaxed them, and then, with every mass set to 25 u, melted the middle of the stack at 5000 K, held it at 3200 K for 4.5 ps, cooled it to 1400 K in 9 ps and then to 100 K, and relaxed it. r²SCAN in VASP at 420 eV (PAW, Γ point, dipole correction) then relaxed it for up to 12 steps, towards 0.12 eV/Å. Atoms tagged 0 stayed where the potentials put them, and those tagged 2 moved as one body. A threshold shift is the vacuum step of a blank, which is the same stack with a layer of HfO₂, less this stack's. The learned potential is poor for open 4f shells, so it melted Y in place of Eu, and only the DFT relaxation tells the two apart. There Eu is trivalent, with its 4f electrons held in the core, so their levels are left out of the gap. Our DFT code has no PAW file of Eu, Gd or Yb with 4f in the core, so VASP calculated these cells. The undoped ones are our DFT code's.", "check_against_measurements": "This method missed its check: for six elements, differences between mean shifts were 0.32 V off, where 0.25 was allowed and predicting no change gives 0.44. That supports a large change's direction, and not its size. The other quantities are unchecked. No measured shift was compared for Ac. No measured shift was compared for Eu.", "limits": "There is no silicon channel, gate metal or fixed charge, and the layer was put at the interface by hand. The potentials have no explicit long-range electrostatics. PET-MAD's energies favour large dipoles more than r²SCAN's do, so it probably exaggerates differences between layers. The slab's free faces can set its gap. The melt's height is fixed by an assumed volume for each oxide, which the added thickness mostly repeats.", "note": "This is one small glass. Its step scatters from glass to glass by 0.6 to 1.2 V, depending on the layer, so only the mean of many is a prediction. A state's shares are of its weight inside VASP's PAW spheres, and another division would give other shares.", "zero_of_the_shifts": "The blank only adds HfO₂ to HfO₂, which should shift nothing, yet its vacuum step lies 0.26 ± 0.05 V from that of the stack with no layer, for an unknown cause. So the zero of these shifts is unsure by about that much, and those from the blank were mostly more negative than the measured ones.", "threshold_shift_of_all_cells_V": {"mean": -0.591, "standard_error": 0.068, "cells": 127, "mean_from_the_stack_with_no_layer": -0.326}, "r2SCAN": {"vacuum_step_hafnia_less_silica_eV": -1.588, "slab_gap_eV": 3.828, "highest_filled_state_shares": {"O": 0.91, "Si": 0.0, "Hf": 0.01, "Ac": 0.06, "Eu": 0.01}, "lowest_empty_state_shares": {"O": 0.15, "Si": 0.0, "Hf": 0.85, "Ac": 0.0, "Eu": 0.0}, "threshold_shift_V": 0.637, "largest_force_left_eV_per_angstrom": 0.208, "dopants": {"Ac": {"effective_coordination_number": 5.06, "oxygen_bond_angstrom": 2.506, "share_of_its_oxygens_on_Si": 0.58, "share_of_its_oxygens_on_Hf": 0.38}, "Eu": {"effective_coordination_number": 4.85, "oxygen_bond_angstrom": 2.309, "share_of_its_oxygens_on_Si": 0.92, "share_of_its_oxygens_on_Hf": 0.0}}, "Si_O_Si_bridges": 39, "oxygens_on_one_Si": 18, "O_O_bonds": 0}, "structure_from_the_learned_potentials": {"cell_angstrom": [10.5, 10.5, 30.0], "elements": "O O O O Si O O Si O O O Si O O Si O O Si O O O O O O O O O O Si O Si O Si O O Si O Si O O O O Si O Si O O Si O O Si Si Si O O Si O O O O O Si Si O Si Si O Si Si Si O O O O O O O O O O Hf Hf Hf Hf Hf O Hf O O Hf Hf O O O O O O O O Hf O O O Hf Hf O Hf O O Hf Hf O Hf O O Hf O O O O O O Hf O O Hf Hf Hf O O Hf Hf Hf O Hf O O O O O O O O O Ac Eu Ac O O O O Ac O O O O O Ac O Eu Ac O Ac O", "tags": "01000010101100001000110010110110011101110110101010101000111111100011011021212121222121112212122222112212122111122221211112211211211122221111122111111111111111111111", "positions_angstrom": [[1.927, 1.31, 7.753], [8.153, 9.272, 12.392], [3.949, 4.829, 5.982], [0.362, 1.265, 5.632], [1.901, 1.433, 6.12], [4.692, 8.739, 5.498], [9.956, 5.989, 13.397], [2.369, 4.428, 6.112], [2.878, 8.919, 14.628], [0.579, 6.617, 7.556], [0.302, 3.867, 12.057], [9.574, 4.453, 13.069], [9.398, 4.539, 7.333], [5.057, 4.369, 8.183], [8.849, 8.543, 6.178], [2.846, 0.21, 5.606], [3.856, 8.851, 17.171], [0.757, 1.27, 8.87], [10.086, 7.746, 5.456], [2.122, 8.178, 5.977], [0.027, 10.077, 11.84], [8.049, 4.544, 12.492], [7.41, 8.107, 5.545], [7.438, 3.297, 8.558], [5.048, 10.22, 9.946], [5.612, 6.641, 6.792], [4.849, 7.692, 9.376], [2.253, 8.723, 11.576], [5.364, 5.053, 6.752], [4.915, 2.308, 14.848], [4.091, 4.091, 11.246], [6.166, 9.104, 7.616], [8.04, 3.655, 7.081], [4.389, 3.737, 12.808], [0.344, 5.054, 9.694], [9.176, 8.354, 9.342], [9.86, 1.13, 8.065], [2.916, 9.652, 16.053], [5.325, 3.297, 10.479], [0.501, 2.492, 9.886], [2.357, 2.89, 5.558], [8.698, 9.861, 9.894], [7.553, 9.567, 13.95], [6.804, 4.389, 6.271], [3.579, 2.775, 13.902], [1.598, 4.3, 7.568], [2.973, 1.542, 13.023], [5.981, 8.136, 6.308], [8.657, 1.337, 11.862], [1.528, 5.65, 5.357], [4.797, 1.534, 16.36], [9.491, 1.085, 6.478], [6.182, 4.082, 9.31], [8.904, 10.156, 6.026], [3.611, 9.394, 7.804], [0.962, 7.053, 6.039], [5.872, 7.45, 11.809], [0.277, 8.346, 9.732], [8.528, 7.26, 10.288], [1.414, 0.146, 9.84], [6.5, 5.554, 9.969], [8.928, 10.326, 11.421], [5.365, 6.664, 10.493], [8.875, 8.168, 7.752], [4.966, 9.235, 8.695], [0.256, 5.11, 8.071], [2.485, 3.667, 14.67], [0.979, 3.856, 10.571], [3.306, 9.262, 6.204], [1.065, 9.336, 10.728], [4.14, 5.685, 10.999], [8.444, 2.309, 6.258], [2.525, 6.562, 24.581], [7.404, 8.449, 19.701], [2.521, 1.313, 24.584], [7.653, 3.156, 18.805], [6.022, 9.002, 24.639], [9.628, 2.595, 20.409], [4.27, 1.352, 22.629], [9.356, 8.927, 17.51], [9.523, 5.191, 23.109], [4.273, 2.605, 24.213], [0.774, 7.854, 24.211], [9.512, 4.077, 19.053], [7.772, 7.855, 24.211], [2.51, 0.028, 20.962], [0.832, 6.439, 20.504], [9.385, 0.201, 21.033], [7.772, 1.355, 22.628], [0.773, 2.604, 24.212], [0.81, 1.42, 20.561], [2.523, 9.003, 24.643], [0.684, 5.297, 18.908], [0.774, 4.076, 22.823], [0.769, 1.354, 22.627], [2.523, 3.754, 24.641], [9.521, 6.559, 24.581], [7.77, 6.604, 22.626], [6.07, 5.727, 20.818], [2.527, 9.507, 18.908], [6.021, 6.561, 24.581], [9.523, 3.75, 24.634], [4.838, 7.983, 19.264], [2.525, 10.441, 23.114], [9.214, 9.42, 19.446], [6.022, 1.312, 24.584], [6.022, 5.191, 23.11], [4.625, 2.826, 17.378], [9.518, 5.304, 20.987], [7.924, 6.668, 20.471], [4.16, 1.452, 20.531], [7.772, 9.328, 22.823], [6.023, 10.441, 23.114], [9.523, 8.999, 24.634], [6.023, 3.753, 24.638], [7.57, 1.655, 20.434], [4.27, 6.602, 22.624], [10.442, 3.043, 17.617], [2.264, 7.75, 19.807], [5.641, 2.793, 20.21], [0.787, 0.877, 14.913], [4.272, 4.076, 22.824], [4.272, 7.853, 24.211], [7.756, 0.367, 18.892], [4.232, 5.392, 18.764], [7.773, 2.605, 24.212], [6.03, 9.633, 18.422], [5.838, 4.004, 18.461], [4.273, 9.326, 22.824], [2.555, 5.448, 21.043], [4.859, 6.893, 17.325], [4.19, 6.532, 20.471], [9.524, 10.441, 23.112], [0.776, 9.327, 22.825], [2.523, 5.19, 23.111], [7.772, 4.077, 22.822], [6.028, 0.329, 20.955], [6.439, 8.19, 17.11], [8.349, 5.789, 18.728], [0.641, 10.493, 19.13], [2.431, 2.45, 20.015], [9.523, 1.309, 24.584], [0.772, 6.602, 22.627], [1.59, 9.639, 17.014], [2.03, 4.319, 17.116], [0.627, 1.604, 13.098], [4.29, 9.81, 12.145], [2.575, 3.712, 10.8], [3.477, 6.193, 16.091], [9.532, 3.18, 14.101], [7.689, 8.031, 14.447], [7.246, 2.266, 13.516], [6.25, 5.415, 17.082], [9.804, 7.798, 20.424], [3.423, 0.72, 16.086], [0.578, 6.071, 16.032], [8.404, 0.256, 14.664], [1.906, 6.655, 14.331], [6.0, 0.599, 16.831], [7.975, 6.888, 12.266], [8.637, 6.939, 16.504], [4.215, 0.182, 18.956], [9.949, 0.736, 16.631], [6.142, 10.305, 13.61]]}, "structure_after_r2SCAN": {"cell_angstrom": [10.5, 10.5, 30.0], "elements": "O O O O Si O O Si O O O Si O O Si O O Si O O O O O O O O O O Si O Si O Si O O Si O Si O O O O Si O Si O O Si O O Si Si Si O O Si O O O O O Si Si O Si Si O Si Si Si O O O O O O O O O O Hf Hf Hf Hf Hf O Hf O O Hf Hf O O O O O O O O Hf O O O Hf Hf O Hf O O Hf Hf O Hf O O Hf O O O O O O Hf O O Hf Hf Hf O O Hf Hf Hf O Hf O O O O O O O O O Ac Eu Ac O O O O Ac O O O O O Ac O Eu Ac O Ac O", "tags": "01000010101100001000110010110110011101110110101010101000111111100011011021212121222121112212122222112212122111122221211112211211211122221111122111111111111111111111", "positions_angstrom": [[1.927, 1.31, 7.753], [8.072, 9.217, 12.338], [3.949, 4.829, 5.982], [0.362, 1.265, 5.632], [1.901, 1.433, 6.12], [4.692, 8.739, 5.498], [9.735, 5.928, 13.406], [2.369, 4.428, 6.112], [2.751, 8.774, 14.459], [0.579, 6.617, 7.556], [0.256, 3.93, 12.042], [9.456, 4.375, 13.026], [9.398, 4.539, 7.333], [5.057, 4.369, 8.183], [8.849, 8.543, 6.178], [2.846, 0.21, 5.606], [3.684, 8.641, 17.0], [0.757, 1.27, 8.87], [10.086, 7.746, 5.456], [2.122, 8.178, 5.977], [-0.017, 9.936, 11.803], [7.952, 4.412, 12.391], [7.41, 8.107, 5.545], [7.438, 3.297, 8.558], [5.062, 10.22, 9.927], [5.612, 6.641, 6.792], [4.802, 7.672, 9.332], [2.174, 8.534, 11.457], [5.364, 5.053, 6.752], [4.78, 2.166, 14.8], [4.052, 4.007, 11.207], [6.166, 9.104, 7.616], [8.04, 3.655, 7.081], [4.347, 3.635, 12.77], [0.352, 5.057, 9.686], [9.139, 8.336, 9.327], [9.86, 1.13, 8.065], [2.741, 9.48, 15.894], [5.313, 3.245, 10.451], [0.453, 2.489, 9.875], [2.357, 2.89, 5.558], [8.65, 9.828, 9.866], [7.424, 9.507, 13.871], [6.804, 4.389, 6.271], [3.501, 2.612, 13.791], [1.598, 4.3, 7.568], [2.972, 1.38, 12.875], [5.981, 8.136, 6.308], [8.69, 1.278, 11.838], [1.528, 5.65, 5.357], [4.609, 1.34, 16.271], [9.491, 1.085, 6.478], [6.176, 4.063, 9.313], [8.904, 10.156, 6.026], [3.611, 9.394, 7.804], [0.962, 7.053, 6.039], [5.688, 7.402, 11.798], [0.244, 8.335, 9.616], [8.503, 7.211, 10.237], [1.376, 0.134, 9.851], [6.447, 5.541, 9.993], [8.899, 10.259, 11.4], [5.251, 6.626, 10.453], [8.875, 8.168, 7.752], [4.966, 9.235, 8.695], [0.256, 5.11, 8.071], [2.27, 3.394, 14.467], [0.938, 3.841, 10.571], [3.306, 9.262, 6.204], [1.023, 9.265, 10.663], [4.057, 5.595, 10.917], [8.444, 2.309, 6.258], [2.219, 6.293, 24.367], [7.112, 8.158, 19.522], [2.215, 1.044, 24.37], [7.372, 2.868, 18.664], [5.717, 8.734, 24.425], [9.33, 2.31, 20.281], [3.964, 1.084, 22.415], [9.133, 8.643, 17.368], [9.218, 4.922, 22.895], [3.967, 2.337, 23.999], [0.468, 7.586, 23.997], [9.219, 3.782, 18.926], [7.466, 7.586, 23.997], [2.226, -0.242, 20.781], [0.528, 6.182, 20.298], [9.125, -0.098, 20.852], [7.466, 1.086, 22.414], [0.467, 2.336, 23.998], [0.507, 1.133, 20.352], [2.218, 8.734, 24.429], [0.325, 5.065, 18.726], [0.469, 3.808, 22.609], [0.463, 1.085, 22.413], [2.217, 3.485, 24.427], [9.216, 6.29, 24.367], [7.464, 6.336, 22.412], [5.753, 5.437, 20.594], [2.284, 9.225, 18.74], [5.715, 6.293, 24.367], [9.217, 3.482, 24.42], [4.518, 7.753, 19.104], [2.219, 10.172, 22.9], [8.913, 9.129, 19.267], [5.717, 1.044, 24.37], [5.717, 4.922, 22.896], [4.443, 2.589, 17.333], [9.213, 5.021, 20.809], [7.626, 6.392, 20.27], [3.868, 1.202, 20.33], [7.467, 9.059, 22.609], [5.717, 10.173, 22.899], [9.218, 8.73, 24.42], [5.718, 3.484, 24.424], [7.264, 1.376, 20.236], [3.965, 6.334, 22.41], [10.197, 2.733, 17.566], [1.971, 7.462, 19.623], [5.372, 2.513, 20.075], [0.729, 0.594, 14.816], [3.967, 3.807, 22.61], [3.967, 7.584, 23.997], [7.485, 0.077, 18.74], [3.942, 5.17, 18.572], [7.467, 2.337, 23.998], [5.74, 9.357, 18.227], [5.61, 3.83, 18.382], [3.967, 9.057, 22.61], [2.241, 5.187, 20.852], [4.607, 6.632, 17.133], [3.856, 6.284, 20.257], [9.219, 10.172, 22.897], [0.471, 9.058, 22.611], [2.217, 4.922, 22.897], [7.466, 3.809, 22.608], [5.729, 0.053, 20.784], [6.194, 7.899, 16.973], [7.988, 5.453, 18.57], [0.378, 10.185, 18.967], [2.133, 2.168, 19.865], [9.217, 1.04, 24.37], [0.466, 6.333, 22.413], [1.419, 9.39, 16.863], [1.748, 4.119, 16.932], [0.586, 1.575, 13.064], [4.184, 9.653, 12.103], [2.527, 3.627, 10.806], [3.268, 5.991, 15.874], [9.44, 3.114, 14.054], [7.529, 7.97, 14.372], [7.116, 2.192, 13.391], [5.955, 5.125, 16.884], [9.481, 7.497, 20.242], [3.231, 0.545, 15.979], [0.386, 5.826, 15.91], [8.266, 0.186, 14.595], [1.694, 6.537, 14.153], [5.759, 0.333, 16.727], [7.822, 6.797, 12.209], [8.427, 6.66, 16.326], [3.934, -0.075, 18.799], [9.795, 0.458, 16.509], [6.038, 10.274, 13.513]]}, "run_times": ["melt and quench of 2 cells with the learned potential PET-MAD, 64 runs (164 atoms): 3,180 to 7,196 s each on 4 vCPUs (AMD EPYC).", "r²SCAN relaxation in VASP, 128 runs (164 atoms): 1,221 to 12,076 s each on 16 vCPUs (AMD EPYC, Intel Xeon).", "HSE06 single point in VASP, 4 runs (164 atoms): 1,514 to 2,201 s each on 16 vCPUs (AMD EPYC)."]}